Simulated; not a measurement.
{"formula": "Mg2Ir2B", "space_group": "Cmmm", "property": "electric field gradients and quadrupole couplings", "method": {"name": "r²SCAN", "program": "dft", "known_error": "These runs use's own PAW data, which differ from the ground state's."}, "notes": ["The gradients are for atoms at rest. Vzz is the tensor's principal value of largest size. A coupling is the size of eQVzz/h, for the isotope's tabulated quadrupole moment Q (Stone, IAEA, INDC(NDS)-0833, 2021).", "Spin–orbit coupling is left out, which can move the gradients at and beside Ir. In our tests it moved some heavy elements' by next to nothing, and Bi's in Bi₂Se₃ by over half."], "caution": "Some of these results are doubtful; see the notes after them.", "structure": {"cell": {"a": 5.777, "b": 8.335, "c": 2.971}, "sites": [["Mg", "4i", 0, 0.2871, 0], ["Ir", "4h", 0.2444, 0, 0.5], ["B", "2a", 0, 0, 0]], "relaxed_in": "r²SCAN", "starting_structure": "a calculated one from the Open Quantum Materials Database"}, "values": {"sites": {"Mg": {"Vzz_1e21_V_per_m2": -0.85, "asymmetry": 0.26, "isotope": "25Mg", "quadrupole_coupling_size_MHz": 4.08, "highest_NQR_line_MHz": 1.21}, "Ir": {"Vzz_1e21_V_per_m2": 22.4, "asymmetry": 0.78, "Vzz_axis": "along b", "isotope": "191Ir", "quadrupole_coupling_size_MHz": 441, "highest_NQR_line_MHz": 242}, "B": {"Vzz_1e21_V_per_m2": 2.05, "asymmetry": 0.23, "isotope": "11B", "quadrupole_coupling_size_MHz": 2.01, "highest_NQR_line_MHz": 1.01}}}, "ground_state": {"method": "r²SCAN", "program": "dft", "energy_above_hull_meV_per_atom": 44, "magnetic_order": "none"}, "notes_on_the_results": {"notes": ["By Löwdin's projections in the DFT code, Ir's d orbitals hold 8.26 electrons, and dxy + dx²−y² − (dxz + dyz)/2 − dz² is −0.44, with z along the axis of Vzz. These counts move charge from anions to cations, so they compare only between sites with like neighbours, and to about 0.03 electron. A positive imbalance makes Vzz more positive, but uneven p orbitals, which aren't counted, often outweigh it.", "The gradient at Ir is less sure than the known error says.", "At Mg and B, a coarser mesh of k-points may change the gradient by up to a quarter, or by 0.04 × 10²¹ V/m² where it is small.", "The remaining notes are on the crystal's structure and ground state.", "The crystal's relaxation began in space group Pbam with 10 atoms in the primitive cell, and ended within 0.03 Å of the higher symmetry of space group Cmmm.", "The crystal lies 44 meV per atom above another structure of this formula, one built by analogy with a form of Mg₂Ir₂Ge, in space group Immm."]}, "run_times": {"this_property": ["r²SCAN single point with electric field gradients (5 atoms, 5,632 k-points): 86 s on 4 vCPUs (Intel Xeon).", "r²SCAN single point with electric field gradients on a coarser k-mesh as a check (5 atoms, 2,662 k-points): 28 s on 4 vCPUs (Intel Xeon).", "r²SCAN single point (5 atoms, 1,152 k-points): 13 s on 4 vCPUs (AMD EPYC).", "Together these used 8.5 vCPU-minutes."]}}